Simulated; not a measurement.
{"formula": "Sr5SeS4", "space_group": "C2/m", "property": "point defect", "of": {"defect": "Se on S's site", "site": ["S", "4i", 0.4008, 0, 0.0996]}, "method": {"name": "r²SCAN+rVV10 supercell at one k-point, searched from several starting structures in PBEsol, corrected for its size, and set against HSE06's band edges", "program": "VASP 6.6.1, with our DFT code for the band edges and the permittivity, and pydefect 0.10.1 for the correction", "known_error": "This sort of defect wasn't checked systematically, but donors' levels deeper than 0.1 eV were 0.4 eV from measured ones on average, and anion vacancies' 0.6 eV, and localised holes were up to 0.8 eV too deep; formation energies were 0.5 eV off for Schottky and Frenkel pairs, nearly all in halides, and a like calculation of neutral oxygen vacancies was 0.8 eV off."}, "notes": ["The remaining notes are on the crystal's structure and ground state.", "The gap in r²SCAN+rVV10 is typically 20 to 30% too narrow, by our tests."], "caution": "Some of these results are doubtful; see the notes after them.", "values": {"host_band_gap_eV": 3.29, "stable_charges": [1, 0], "transition_levels": [{"charges": "+1/0", "above_valence_band_eV": 0.05, "below_conduction_band_eV": 3.24}], "formation_energy_with_fermi_level_at_valence_band_top_eV": {"+1": -0.02, "0": 0.04}, "formation_energy_with_fermi_level_in_mid_gap_eV": 0.04, "growth_for_these_energies": {"favours_the_defect": "most", "chemical_potentials_from_elements_at_0_K_eV": {"Se": 0.0, "S": -0.2}, "in_equilibrium_with": ["solid SrS from the Materials Project", "solid SrSe from the Materials Project"]}, "unpaired_electrons": {"+1": 1, "0": 0}}, "structure": {"cell": {"a": 14.216, "b": 4.285, "c": 10.502, "beta": 119.5}, "sites": [["Sr", "2a", 0, 0, 0], ["Sr", "4i", 0.2019, 0, 0.8045], ["Sr", "4i", 0.3969, 0, 0.6034], ["Se", "2c", 0, 0, 0.5], ["S", "4i", 0.2007, 0, 0.2981], ["S", "4i", 0.4008, 0, 0.0996]], "relaxed_in": "r²SCAN+rVV10", "starting_structure": "a calculated one from the Alexandria database"}, "ground_state": {"method": "r²SCAN+rVV10", "program": "our DFT code", "energy_above_hull_meV_per_atom": 5, "magnetic_order": "none"}, "notes_on_the_results": {"notes": ["Charges from +2 to −2 were calculated, in a supercell of 50 atoms whose images lie 10.5 Å apart. There, at one mean-value k-point, away from Γ, VASP relaxed 18 defect structures with PBEsol, and then, with r²SCAN+rVV10, the best at each charge that the defect held. A relaxation stops, often at its first step in the second functional, once it is predicted to gain under 4 meV more in the first or 8 meV in the second, and that gain is counted. One that runs out of steps may have up to 50 meV left. The size correction (after Kumagai and Oba) uses a static permittivity of 10.3. Of two sites it is on the one that is lowest at a charge of 0, by 0.00 eV in PBEsol. Its other charges were started only there, and on another site its levels may differ.", "Aligned by the mean electrostatic potential, HSE06's valence-band top lies 0.37 eV below r²SCAN+rVV10's, and its conduction-band bottom 0.21 eV above r²SCAN+rVV10's, whose gap is 2.71 eV with the supercell's settings. Unless it is said below, a deep level stays put while those edges move, so its depth changes by that edge's shift.", "At the level (+1/0) the hole is localised on a single Se (one with 6 Sr neighbours), though it is at the point of spreading. Its energy is taken from the orbital that it empties, in the distorted cell with that orbital filled, since r²SCAN would spread it out, and moves with the valence-band top from r²SCAN to HSE06.", "At a charge of 0, it has 6 Sr at 3.05 to 3.08 Å, where S had 6 Sr at 3.00 to 3.03 Å. At a charge of +1 the defect has the localised hole. 49% of its orbital is on one Se, with 29% in all on two more Se nearby. The first Se's 6 bonds to Sr, of 3.08 Å, lengthen by between 0.07 and 0.13 Å.", "These energies put the crystal 5 meV per atom above its competing phases of other formulas, which is within the functional's error, so it is taken as level with them, which narrows the chemical potentials' range or fixes them.", "These further numbers aren't settled. The distortion that traps the hole costs 0.59 eV, so that its light would peak at 2.65 eV.", "With the Fermi level at the valence-band top, the formation energy is 1.20 eV at a charge of +2. By these runs that charge is never stable, and in a larger cell the defect may not keep it.", "With the Fermi level less than 0.02 eV above the valence-band top its energy is below zero, so it would form until it had pushed the Fermi level back.", "The level (+1/0) lies so near the valence-band top that the charge +1 may not be stable. An electron that might trap itself beside it wasn't sought. Only the nearest neighbours are listed, so longer bonds may be left out. HSE06 often makes so wide a gap too narrow, by a few tenths of an eV or, in the widest, by over 2 eV, so levels may lie further from one edge or both than is given, and one just inside the true gap may be missed. The edges' error also passes into the formation energies of charged states, and of those with a shallow or localised carrier."]}, "run_times": {"this_property": ["Our DFT code, r²SCAN single point, 2 runs (10 atoms): 6 s (36 k-points) and 16 s (144 k-points) on 4 vCPUs (AMD EPYC).", "Our DFT code, r²SCAN single point with band energies (10 atoms, 36 k-points, bands at 86 k-points): 8 s on 16 vCPUs (AMD EPYC).", "Our DFT code, r²SCAN single point with band energies (10 atoms, 36 k-points, bands at 33 k-points): 13 s on 4 vCPUs (AMD EPYC).", "Our DFT code, HSE06 single point with band energies (10 atoms, 36 k-points, bands at 1 k-point): 43 s on 16 vCPUs (Intel Xeon).", "Our DFT code, r²SCAN single point with band energies (10 atoms, 81 k-points, bands at 4 k-points): 12 s on 4 vCPUs (Intel Xeon).", "Our DFT code, r²SCAN DFPT Γ-point phonons, permittivity and Born charges with their ground state (10 atoms, 36 k-points, further k-points of its own for the field's response): 22 s on 16 vCPUs (Intel Xeon).", "pydefect, finite-size charge corrections, 22 runs: 1 to 4 s each on 4 vCPUs (AMD EPYC), summing to 53 s.", "Its runs, timed or not, include those on the perfect crystal, and any on an element, but not those behind its hull of competing phases."]}}